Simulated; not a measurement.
{"material": "amorphous Al₅₁Si₂₁Li₁₆Zn₁₂ oxide", "family": "silicate glasses and oxynitrides", "design": {"base": "Al", "second": "Si", "second_percent": 21, "third": "Li", "third_percent": 16, "fourth": "Zn", "fourth_percent": 12, "nitrogen": 0}, "nominal_atomic_percent": {"Al": 21.38, "Li": 6.71, "O": 58.07, "Si": 8.81, "Zn": 5.03}, "method": "One cell of this glass, which learned potentials quenched from the melt and DFT then relaxed. One cell's values scatter about the glass's. Springs kept the hot anions from pairing. So fast a quench leaves more disorder than a real glass has, and the composition may really crystallise or unmix. VASP then calculated the cells in r²SCAN+rVV10 at one k-point, without spin. A cell counts as relaxed if no force is over 0.15 eV/Å. A learned potential proposes how the ions follow a strain or a field, and directions in which it slides are pinned. That can leave one cell's modulus a fifth too high. The moduli are Voigt's averages, an upper bound. Neighbours are counted within 1.32 times the cation's usual distance to its three nearest anions, and their means are over the cations. The mean bond length averages each kind of bond's median. The formation energy is from the elements' crystals and molecules, whose runs had their own cutoff and k-meshes, with no correction. The electrons' responses are plain r²SCAN's. The spectrum is of independent electrons on a finer mesh, with the empty bands raised by HSE06's shift. Tauc's line is fitted where α is 30,000 to 200,000 per cm, and no gap is given where it ends well below the cells' lowest transitions. The index is at 633 nm, from ε∞ in a finite field, with that spectrum's dispersion.", "check_against_measurements": {"summary": "Against measurements on dense films and bulk glasses of oxides and oxynitrides, this method's mean error, and its root-mean-square error in a change, were: density 1% low and 5% (45 cases); Young's modulus 18% low and 21% (29 cases); index 1% high and 3% (34 cases); dielectric constant κ 3% low and 37% (76 cases); Tauc gap 13% low and 23% (31 cases, and 1 with no value). Over amorphous materials of all sorts, they were 1% high and 2% for 50 bond lengths, and 1% high and 13% for 53 coordination numbers. No formation energy or thermal conductivity was compared.", "properties": {"density": {"bar": "met", "least_change_taken_as_resolved": "12%"}, "Young's modulus": {"bar": "missed, with an error in a change of 21% (23% among films), against a bar of 11% and 64% for predicting no change", "least_change_taken_as_resolved": "26%"}, "refractive index": {"bar": "missed, with an error in a change of 4.1% among films, against a bar of 3.5% and 19% for predicting no change", "least_change_taken_as_resolved": "7%"}, "dielectric constant κ": {"bar": "missed, with an error in a change of 37% (45% among films), against a bar of 15% and 90% for predicting no change", "least_change_taken_as_resolved": "57%"}, "Tauc gap": {"bar": "missed, with an error in a change of 23%, against a bar of 9% and 39% for predicting no change", "least_change_taken_as_resolved": "26%"}, "mean bond length": {"bar": "missed, with an error in a change of 2.7% among films, against a bar of 2% and 22% for predicting no change", "least_change_taken_as_resolved": "4%"}, "mean coordination number": {"bar": "missed, with an error in a change of 13% (15% among films), against a bar of 10% and 69% for predicting no change", "least_change_taken_as_resolved": "17%"}}}, "atoms_in_the_cell": {"Al": 21, "Li": 7, "O": 58, "Si": 9, "Zn": 5}, "density_g_per_cm3": 2.953, "youngs_modulus_gpa": 92.633, "mean_coordination": 4.0, "mean_bond_length_angstrom": 1.804, "formation_energy_ev_per_atom": -2.907, "static_dielectric_constant": 7.35, "refractive_index": 1.621, "tauc_gap_ev": 5.004, "bulk_modulus_gpa": 70.87, "shear_modulus_gpa": 36.124, "electronic_dielectric_constant": 2.587, "hse06_gap_between_levels_at_gamma_ev": 5.106, "failures": [], "structure_from_the_learned_potential": {"cubic_cell_side_angstrom": 10.618, "positions_angstrom": {"Al": [[5.98, 6.326, 10.325], [8.962, 3.336, 4.798], [0.693, 5.116, 9.21], [2.854, 10.412, 6.943], [4.385, 9.778, 1.005], [1.563, 0.433, 1.881], [0.888, 9.903, 4.624], [2.421, 4.869, 6.647], [7.568, 3.277, 10.318], [0.476, 1.816, 9.627], [1.848, 7.248, 3.212], [9.444, 8.56, 6.394], [6.576, 9.189, 9.249], [9.375, 6.527, 3.551], [0.749, 4.322, 3.365], [9.83, 5.047, 0.943], [9.811, 2.237, 1.805], [7.129, 8.174, 4.806], [5.19, 5.67, 5.535], [4.932, 7.293, 2.753], [9.24, 3.546, 7.817]], "Li": [[7.073, 5.339, 1.76], [10.228, 0.938, 6.599], [9.147, 9.957, 3.051], [2.018, 7.605, 6.236], [3.829, 9.501, 4.24], [9.173, 8.078, 9.855], [5.325, 1.21, 9.886]], "O": [[2.916, 3.304, 7.193], [0.786, 4.729, 6.057], [7.933, 9.751, 10.276], [3.51, 5.971, 5.891], [5.824, 1.566, 5.994], [3.4, 6.41, 2.995], [1.841, 0.479, 5.604], [1.835, 9.078, 7.555], [2.8, 1.192, 2.886], [0.455, 10.436, 3.033], [7.877, 7.785, 6.347], [3.538, 0.862, 8.078], [9.405, 1.323, 9.825], [4.284, 9.926, 6.043], [6.619, 9.818, 5.025], [2.19, 5.1, 10.265], [5.209, 1.754, 3.49], [10.113, 2.988, 3.481], [4.542, 8.97, 2.55], [6.402, 10.101, 7.725], [7.416, 2.92, 4.259], [5.814, 6.974, 4.371], [2.204, 3.747, 4.12], [0.063, 3.481, 8.871], [4.568, 6.018, 9.273], [8.973, 3.471, 0.811], [6.743, 4.775, 10.57], [2.229, 2.376, 9.692], [9.432, 2.682, 6.324], [7.726, 3.377, 8.574], [6.992, 1.645, 10.617], [7.012, 7.414, 9.3], [1.977, 8.518, 4.43], [2.512, 9.868, 0.893], [5.778, 6.68, 1.405], [4.587, 0.899, 1.038], [8.827, 5.815, 2.11], [9.322, 5.355, 7.505], [0.547, 9.105, 10.059], [9.778, 8.902, 8.066], [8.563, 8.039, 3.782], [10.544, 7.222, 6.002], [0.673, 0.573, 8.318], [2.729, 7.669, 10.091], [3.905, 3.356, 1.793], [10.14, 5.982, 10.134], [0.713, 1.671, 0.952], [5.122, 4.032, 4.72], [1.973, 5.96, 8.098], [0.534, 6.096, 3.615], [5.141, 9.33, 10.178], [9.112, 5.211, 4.888], [6.232, 5.33, 6.874], [10.011, 9.935, 5.517], [1.182, 7.766, 1.681], [4.74, 2.905, 9.102], [8.806, 0.769, 1.7], [0.709, 4.3, 1.618]], "Si": [[5.931, 2.561, 4.692], [3.347, 2.396, 8.484], [1.711, 8.508, 0.391], [4.192, 1.826, 2.256], [10.134, 5.687, 6.131], [0.563, 9.583, 8.475], [8.274, 0.637, 0.132], [5.817, 10.502, 6.267], [3.013, 6.22, 9.442]], "Zn": [[3.76, 4.555, 3.32], [7.54, 6.458, 7.703], [5.881, 4.013, 8.167], [2.305, 3.493, 0.703], [2.249, 2.034, 4.74]]}}, "structure_relaxed_by_dft": {"cubic_cell_side_angstrom": 10.608, "positions_angstrom": {"Al": [[5.974, 6.332, 10.313], [8.96, 3.33, 4.791], [0.68, 5.123, 9.183], [2.854, 10.396, 6.943], [4.374, 9.769, 0.998], [1.557, 0.44, 1.882], [0.888, 9.896, 4.626], [2.422, 4.853, 6.621], [7.558, 3.269, 10.307], [0.475, 1.815, 9.623], [1.842, 7.239, 3.214], [9.431, 8.551, 6.389], [6.576, 9.179, 9.236], [9.364, 6.516, 3.55], [0.751, 4.318, 3.354], [9.819, 5.049, 0.939], [9.798, 2.233, 1.804], [7.127, 8.171, 4.795], [5.197, 5.666, 5.532], [4.927, 7.291, 2.75], [9.229, 3.528, 7.816]], "Li": [[7.06, 5.319, 1.751], [10.228, 0.945, 6.593], [9.129, 9.953, 3.053], [2.036, 7.573, 6.255], [3.82, 9.492, 4.235], [9.157, 8.05, 9.852], [5.311, 1.195, 9.857]], "O": [[2.901, 3.289, 7.18], [0.785, 4.718, 6.055], [7.924, 9.736, 10.269], [3.514, 5.961, 5.876], [5.807, 1.564, 5.99], [3.395, 6.411, 2.981], [1.849, 0.476, 5.602], [1.832, 9.064, 7.556], [2.795, 1.205, 2.882], [0.451, 10.444, 3.042], [7.864, 7.775, 6.338], [3.546, 0.855, 8.076], [9.393, 1.32, 9.815], [4.283, 9.909, 6.041], [6.62, 9.815, 5.016], [2.182, 5.098, 10.237], [5.21, 1.752, 3.481], [10.106, 2.986, 3.471], [4.536, 8.967, 2.544], [6.399, 10.096, 7.721], [7.415, 2.905, 4.256], [5.81, 6.969, 4.362], [2.203, 3.752, 4.12], [0.057, 3.481, 8.877], [4.568, 6.024, 9.255], [8.961, 3.47, 0.809], [6.729, 4.772, 10.533], [2.223, 2.368, 9.684], [9.431, 2.678, 6.319], [7.711, 3.354, 8.564], [6.979, 1.643, 0.008], [7.014, 7.407, 9.293], [1.976, 8.512, 4.428], [2.506, 9.861, 0.9], [5.774, 6.673, 1.404], [4.578, 0.897, 1.028], [8.814, 5.795, 2.115], [9.319, 5.338, 7.509], [0.542, 9.1, 10.055], [9.76, 8.887, 8.064], [8.564, 8.035, 3.778], [10.527, 7.214, 6.005], [0.668, 0.576, 8.311], [2.724, 7.661, 10.089], [3.915, 3.364, 1.786], [10.126, 5.992, 10.12], [0.704, 1.67, 0.949], [5.124, 4.03, 4.721], [1.971, 5.964, 8.072], [0.532, 6.087, 3.616], [5.138, 9.311, 10.165], [9.1, 5.2, 4.884], [6.238, 5.327, 6.87], [10.006, 9.929, 5.524], [1.172, 7.757, 1.686], [4.729, 2.915, 9.102], [8.792, 0.767, 1.703], [0.708, 4.302, 1.61]], "Si": [[5.925, 2.557, 4.688], [3.342, 2.392, 8.477], [1.703, 8.5, 0.397], [4.192, 1.829, 2.247], [10.125, 5.676, 6.128], [0.556, 9.574, 8.468], [8.262, 0.634, 0.134], [5.815, 10.494, 6.26], [3.008, 6.22, 9.418]], "Zn": [[3.763, 4.558, 3.316], [7.552, 6.448, 7.7], [5.88, 4.034, 8.188], [2.314, 3.499, 0.695], [2.258, 2.035, 4.734]]}}, "run_times": ["melt and quench on the learned potential PET-MAD-S 1.6 (with VASP's single points, to correct its pressure), 6 runs (97 to 101 atoms): 9,764 to 11,131 s each on 4 vCPUs (AMD EPYC).", "r²SCAN+rVV10 relaxation in VASP, 6 runs (97 to 101 atoms): 378 to 949 s each on 16 vCPUs (AMD EPYC, Intel Xeon).", "r²SCAN response to a field in VASP, 4 runs (97 to 101 atoms): 651 to 940 s each on 16 vCPUs (AMD EPYC, Intel Xeon).", "r²SCAN+rVV10 force constants in VASP, 4 runs (97 to 101 atoms): 861 to 1,508 s each on 16 vCPUs (AMD EPYC).", "r²SCAN+rVV10 elastic constants in VASP, 6 runs (97 to 101 atoms): 1,236 to 2,686 s each on 16 vCPUs (AMD EPYC).", "HSE06 levels in VASP, 4 runs (97 to 101 atoms): 100 to 163 s each on 16 vCPUs (AMD EPYC).", "r²SCAN optical spectrum in VASP, 4 runs (97 to 101 atoms): 306 to 651 s each on 16 vCPUs (AMD EPYC, Intel Xeon)."]}